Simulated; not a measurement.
{"formula": "YGaIrO6", "space_group": "P-31c", "property": "electric field gradients and quadrupole couplings", "method": {"name": "r²SCAN", "program": "dft", "known_error": "These runs use the DFT code's usual PAW data, as the ground state did."}, "notes": ["The gradients are for atoms at rest. Vzz is the tensor's principal value of largest size. A coupling is the size of eQVzz/h, for the isotope's tabulated quadrupole moment Q (Stone, IAEA, INDC(NDS)-0833, 2021).", "Spin–orbit coupling is left out, which can move the gradients at and beside Ir. In our tests it moved some heavy elements' by next to nothing, and Bi's in Bi₂Se₃ by over half.", "The gradient at Ir depends on how its open d shell is filled, which spin–orbit coupling, left out here, can change. In our tests on four salts of Fe with nearly degenerate d orbitals, the splittings were mostly 1.6 to 3 times too large.", "The remaining notes are on the crystal's structure and ground state.", "The magnetic orders were compared without spin–orbit coupling, which is strong on Ir, and can change which is lowest.", "r²SCAN can choose the wrong magnetic order, or give one to a crystal that really has none."], "caution": "The crystal's structure or ground state is in some doubt; see the notes after the results.", "structure": {"cell": {"a": 5.103, "c": 9.691}, "sites": [["Y", "2b", 0, 0, 0], ["Ga", "2c", "1/3", "2/3", 0.25], ["Ir", "2d", "2/3", "1/3", 0.25], ["O", "12i", 0.0074, 0.364, 0.6407]], "relaxed_in": "r²SCAN", "starting_structure": "a calculated one from the Alexandria database"}, "values": {"sites": {"Y": {"Vzz_1e21_V_per_m2": -3.05, "asymmetry": 0.13}, "Ga": {"Vzz_1e21_V_per_m2": 1.54, "asymmetry": 0.07, "isotope": "69Ga", "quadrupole_coupling_size_MHz": 6.36, "highest_NQR_line_MHz": 3.18}, "Ir": {"Vzz_1e21_V_per_m2": 3.41, "asymmetry": 0.36, "Vzz_axis": "along c", "isotope": "191Ir", "quadrupole_coupling_size_MHz": 67.4, "highest_NQR_line_MHz": 34.4}, "O": {"Vzz_1e21_V_per_m2": 6.59, "asymmetry": 0.41, "isotope": "17O", "quadrupole_coupling_size_MHz": 4.08, "highest_NQR_line_MHz": 1.19}}}, "ground_state": {"method": "r²SCAN", "program": "dft", "energy_above_hull_meV_per_atom": 34, "magnetic_order": "antiferromagnetic", "kind_of_order_is_decided_in_this_method": null}, "notes_on_the_results": {"notes": ["By Löwdin's projections in the DFT code, Ir's d orbitals hold 6.53 electrons, and dxy + dx²−y² − (dxz + dyz)/2 − dz² is −0.04, with z along the axis of Vzz. These counts move charge from anions to cations, so they compare only between sites with like neighbours, and to about 0.03 electron. A positive imbalance makes Vzz more positive, but uneven p orbitals, which aren't counted, often outweigh it.", "The gradient at Ir is less sure than the known error says.", "The gradients are those of the magnetic state, whose order, uneven filling of the orbitals or slight distortion can give a site a gradient or an asymmetry that the structure's symmetry forbids. Where it makes a site's atoms differ, the largest is given. Vzz runs from +6.24 to +6.59 at O. An NQR line leaves out the hyperfine field of that order, which would split it.", "The remaining notes are on the crystal's structure and ground state.", "The magnetic order is undecided, since the states that were compared may fill their orbitals differently.", "Without a U, the gap in r²SCAN of a compound with moments on an open d shell can be several times too narrow.", "We don't give a verdict on whether the magnetic order is decided, which is in doubt."]}, "run_times": {"this_property": ["r²SCAN single point with electric field gradients (36 atoms, 90 k-points, spin-polarised): 44 s on 16 vCPUs (Intel Xeon).", "r²SCAN single point (36 atoms, 90 k-points, spin-polarised): 41 s on 16 vCPUs (AMD EPYC).", "Together these used 23 vCPU-minutes."]}}